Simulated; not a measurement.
{"formula": "RbKCuF6", "space_group": "P312", "property": "relaxed structure and formation energy", "method": {"name": "r²SCAN", "program": "dft", "known_error": "On oxides and halides in our tests, it missed measured formation enthalpies by 0.07 eV per atom and volumes by 1% on average. Its competing phases and elements may have used any of our builds. Put on one zero, their energies agreed within 0.13 meV per atom in nine of ten, but about one magnetic run in fifty ended in another state."}, "notes": ["A learned potential took the relaxation's first steps, and DFT finished it. No distortion of lower symmetry was looked for, except any that an order of spins or orbitals brings, so the crystal may be unstable against one.", "The hull is built from a list of measured and predicted phases of these elements, in the same method. Most of those were relaxed by a learned potential and then loosely by DFT, which in a few left the potential's cell as it was.", "In our tests the cohesive energies of 22 transition metals missed by 0.4 eV per atom on average, and a compound carries its elements' errors in proportion.", "The formation energy is relative to bcc Rb, bcc K, fcc Cu and F₂ molecules.", "Our list of phases has no other structure of this formula, so none was compared.", "r²SCAN can choose the wrong magnetic order, or give one to a crystal that really has none."], "caution": "Some of these results are doubtful; see the notes after them.", "values": {"formation_energy_eV_per_atom": -2.128, "energy_above_hull_meV_per_atom": 83, "cohesive_energy_eV_per_atom": 3.32, "band_gap_eV": 0.4, "gap_is_direct": true, "least_direct_gap_eV": 0.4, "density_g_per_cm3": 2.91, "volume_Å3_per_atom": 19.15, "magnetic_order": "ferromagnetic", "kind_of_order_is_decided_in_this_method": false, "net_moment_μB_per_formula_unit": 1.0, "dimensions_of_bonding": 3, "is_polar": false, "nearest_neighbours_Å": {"Cu–F": 1.83, "K–F": 2.59, "Rb–F": 2.85}, "neighbours": {"Rb": "6 F at 2.85 Å [RbF₆ octahedron, angles 77 to 104°]", "K": "6 F at 2.59 Å", "Cu": "6 F at 1.83 Å [CuF₆ octahedron]", "F": "1 Cu at 1.83 Å, 1 K at 2.59 Å and 1 Rb at 2.85 Å"}, "shortest_distances_of_other_pairs_Å": {"K–Cu": 3.53}, "lowest_mixture_of_other_formulas": [{"formula": "K2CuF6", "space_group": "I4/mmm", "share_of_atoms": 0.5, "formation_energy_eV_per_atom": -2.211, "structure_is_by_analogy": true}, {"formula": "Rb2CuF6", "space_group": "I4/mmm", "share_of_atoms": 0.5, "formation_energy_eV_per_atom": -2.212, "structure_is_from": "the Materials Project"}], "energy_above_that_mixture_meV_per_atom": 83}, "structure": {"cell": {"a": 6.108, "c": 5.333}, "sites": [["Rb", "1a", 0, 0, 0], ["K", "1d", "1/3", "2/3", 0.5], ["Cu", "1f", "2/3", "1/3", 0.5], ["F", "6l", 0.4206, 0.0902, 0.6965]], "relaxed_in": "r²SCAN", "before_relaxation": {"source": "a calculated one from the Alexandria database", "space_group": "P312", "cell": {"a": 6.182, "c": 5.359}, "sites": [["Rb", "1a", 0, 0, 0], ["K", "1d", "1/3", "2/3", 0.5], ["Cu", "1f", "2/3", "1/3", 0.5], ["F", "6l", 0.4182, 0.0876, 0.6992]]}}, "notes_on_the_results": {"notes": ["The lowest orders that were compared lie within 1 meV per magnetic atom of each other, so in this method the crystal would order only below about 10 K, if at all, unless other pairs of spins couple more strongly.", "The magnetic order is undecided, since the lowest states are too close to rank with confidence.", "A distortion to a lower symmetry strains the crystal by up to 1.1% and shifts atoms by up to 0.07 Å, which is averaged out in the structure that is given. Before that averaging, Cu has 6 F (2 at 1.76 and 4 at 1.86 Å).", "The band gap is direct, at M. Both edges of the gap belong to the majority spin. The conduction bands are as low at a point near k = (0.4, −0.2, 0.37), to within 0.01 eV. Here k is in the reciprocal axes of the conventional cell.", "Without a U, the gap in r²SCAN of a compound with moments on an open d shell can be several times too narrow."]}, "run_times": {"relaxation_and_ground_state": ["The learned potential PET-MAD, first guess at the structure, which DFT may not use (9 atoms): 10 s on 4 vCPUs (AMD EPYC).", "r²SCAN single point, 12 runs: from 11 s to 25 s (both of those: 9 atoms, 80 k-points, spin-polarised, light settings) on 4 vCPUs (Intel Xeon), summing to 3.9 min.", "r²SCAN single point, 6 runs (spin-polarised): from 9 s (9 atoms, 216 k-points) to 21 s (18 atoms, 108 k-points) on 16 vCPUs, summing to 90 s.", "r²SCAN relaxation, 2 runs (9 atoms, spin-polarised): 21 s (252 k-points, 6 steps) and 65 s (216 k-points, 12 steps) on 16 vCPUs (Intel Xeon).", "r²SCAN single point with band energies, 2 runs (9 atoms, 216 k-points, spin-polarised): 22 s (bands at 15 k-points) and 55 s (bands at 202 k-points) on 16 vCPUs (Intel Xeon).", "Together these used 84 vCPU-minutes."]}}